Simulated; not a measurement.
{"formula": "BaGeSiS4", "space_group": "P2_1/m", "property": "effective masses", "method": {"name": "r²SCAN+rVV10 without spin–orbit coupling or phonons, as the bare bands' conductivity masses, averaged over each edge's carriers at 300 K", "program": "The DFT code and BoltzTraP2 26.3.1", "known_error": "In our tests against HSE06 with spin–orbit coupling, r²SCAN's mean masses were 8% off for the electrons of 12 semiconductors and 13% off for the holes of nine, which were mostly too light."}, "notes": ["A carrier's mass is the harmonic mean over directions.", "The distance to the next band is the least at one k-point, among the states within 0.1 eV of the edge.", "Coordinates of k are in the reciprocal axes of the conventional cell.", "The remaining notes are on the crystal's structure and ground state.", "The gap in r²SCAN+rVV10 is typically 20 to 30% too narrow, by our tests."], "caution": "Some of these results are doubtful; see the notes after them.", "structure": {"cell": {"a": 7.4, "b": 6.544, "c": 7.726, "beta": 108.05}, "sites": [["Ba", "2e", 0.0119, 0.25, 0.2468], ["Ge", "2e", 0.4877, 0.25, 0.2361], ["Si", "2e", 0.3089, 0.25, 0.7722], ["S", "2e", 0.0718, 0.25, 0.8645], ["S", "2e", 0.585, 0.25, 0.9694], ["S", "4f", 0.2857, 0.5049, 0.5933]], "relaxed_in": "r²SCAN+rVV10", "starting_structure": "a calculated one from the Alexandria database"}, "values": {"electron_mass_mₑ": 0.95, "electron_masses_by_direction_mₑ": {"along b": 0.48, "at 32° from the normal to the ab plane": 1.5, "at 32° from a": 2.5}, "electron_density_of_states_mass_mₑ": 1.8, "effective_density_of_conduction_states_at_300_K_per_cm3": 6.3e+19, "conduction_bottom_at": "near k = (0.28, 0, −0.28)", "distance_to_the_next_conduction_band_eV": 0.27, "hole_mass_mₑ": 1.4, "hole_masses_by_direction_mₑ": {"along b": 0.57, "at 33° from the normal to the ab plane": 2.5, "at 33° from a": 28}, "hole_density_of_states_mass_mₑ": 2.8, "effective_density_of_valence_states_at_300_K_per_cm3": 1.2e+20, "valence_top_at": "Γ", "distance_to_the_next_valence_band_eV": 0.07}, "ground_state": {"method": "r²SCAN+rVV10", "program": "dft", "energy_above_hull_meV_per_atom": 30, "magnetic_order": "none"}, "notes_on_the_results": {"notes": ["HSE06 puts the valence top near k = (0.04, 0.21, −0.49), so the holes' masses may differ from these."]}, "run_times": {"this_property": ["r²SCAN+rVV10 single point with band energies, 6 runs (14 atoms, 24 k-points): from 9 s (bands at 48 k-points) to 18 s (bands at 320 k-points) on 16 vCPUs, summing to 86 s.", "r²SCAN+rVV10 single point with band energies (14 atoms, 24 k-points, bands at 1 k-point): 15 s on 4 vCPUs (AMD EPYC).", "BoltzTraP2, band interpolation and Boltzmann transport (14 atoms, 6 bands, 613 irreducible k-points): 22 s on 4 vCPUs (AMD EPYC).", "Together these used 25 vCPU-minutes."]}}